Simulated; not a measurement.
{"formula": "V8W", "space_group": "I4/mmm", "property": "magnetic ground state among collinear orders", "method": {"name": "r²SCAN", "program": "dft", "known_error": "On metals of V to Ni other than oxides and halides in our tests, it told rightly whether a magnet has a net moment or is an antiferromagnet in 82 of 96, made strong magnets' net moments 14% too large on average, and gave moments to 13 of 22 that have no magnetic order. Its competing phases and elements may have used any of our builds. Put on one zero, their energies agreed within 0.13 meV per atom in nine of ten, but about one magnetic run in fifty ended in another state."}, "notes": ["The moments are spins alone, and a site's is that within a sphere whose radius is about 0.4 of its atom's shortest bond.", "A label such as V1 counts that element's sites, in the structure's order.", "The values with spin–orbit coupling rest on a further run, with no atom moved and the spins started along c. All the others leave it out.", "Plain r²SCAN's moments in the antiferromagnetic metals that we tested were about right where the measured ones are large, but 1 to 2 μB too high where those are about 2 μB or less. Plain r²SCAN also gives moments, small or large, to many metals that have no magnetic order."], "caution": "Some of these results are doubtful; see the notes after them.", "structure": {"cell": {"a": 9.038, "c": 3.015}, "sites": [["V", "8h", 0.3315, 0.3315, 0], ["V", "8i", 0.3356, 0, 0], ["W", "2a", 0, 0, 0]], "relaxed_in": "r²SCAN", "starting_structure": "a calculated one from the Alexandria database"}, "values": {"magnetic_order": "antiferromagnetic", "kind_of_order_is_decided_in_this_method": false, "net_moment_μB_per_formula_unit": 0.0, "site_moments_μB": {"V1": [0.41, -0.41, 0.06, -0.06], "V2": [0.81, -0.81, 0.44, -0.44]}, "with_spin_orbit": {"sizes_of_spin_moments_μB": {"V": {"from": 0.05, "to": 0.83}}}, "without_it_on_the_same_k_points": {"sizes_of_spin_moments_μB": {"V": {"from": 0.05, "to": 0.85}}}, "list_of_orders": [{"order": "the ground state's order (spins opposed in half of the V2–V2 pairs at 2.56 Å)", "energy_meV_per_magnetic_atom": -2.4}, {"order": "no moments", "energy_meV_per_magnetic_atom": 0}]}, "ground_state": {"method": "r²SCAN", "program": "dft", "energy_above_hull_meV_per_atom": 8}, "notes_on_the_results": {"notes": ["By their coarse meshes of k-points, the list's energies can be several meV off.", "The magnetic order is undecided, since the lowest states are too close to rank with confidence. The values are for one of them. Spins are opposed in half of the V2–V2 pairs at 2.59 Å and in half of the V1–V2 pairs at 2.62 Å. DFT often gives a metal weak moments that the real one lacks, so this one's may not be real.", "This is the lowest state found from 33 collinear starts. The list's distances and energies, per magnetic atom, are from rougher runs with fewer k-points, on the structure relaxed from parallel spins. With the two compared states relaxed and with the full k-points, this state lies 3.3 meV per magnetic atom below the state without moments. The atoms that count as magnetic here are 3/4 of the V.", "In its magnetic order, a distortion strains the crystal by up to 0.8%, which is averaged out in the structure that is given."]}}